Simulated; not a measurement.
{"formula": "Rb2PtTeS", "space_group": "Imm2", "property": "relaxed structure and formation energy", "method": {"name": "r²SCAN+rVV10", "program": "our DFT code"}, "notes": ["A learned potential took the relaxation's first steps, and DFT finished it. No distortion of lower symmetry was looked for, except any that an order of spins or orbitals brings, so the crystal may be unstable against one.", "The values with spin–orbit coupling rest on a further run, with no atom moved. All the others leave it out. In our tests on six compounds, our DFT code and VASP differed by 0.01 eV per atom on average in the coupling's effect on the formation energy.", "The hull is built from a list of measured and predicted phases of these elements, in the same method. Most of those were relaxed by a learned potential and then loosely by DFT, which in a few left the potential's cell as it was.", "In our tests the cohesive energies of 22 transition metals missed by 0.4 eV per atom on average, and a compound carries its elements' errors in proportion.", "The formation energy is relative to bcc Rb, fcc Pt, trigonal Te and orthorhombic S₈.", "Our list of phases has no other structure of this formula, so none was compared.", "The gap in r²SCAN+rVV10 is typically 20 to 30% too narrow, by our tests.", "With spin–orbit coupling a gap in r²SCAN+rVV10 is usually too narrow, so it needn't be nearer the real one than the gap without."], "structure": {"cell": {"a": 3.804, "b": 10.296, "c": 7.684}, "sites": [["Rb", "4d", 0, 0.1927, 0], ["Pt", "2a", 0, 0, 0.4509], ["Te", "2b", 0, 0.5, 0.184], ["S", "2b", 0, 0.5, 0.7564]], "relaxed_in": "r²SCAN+rVV10", "before_relaxation": {"source": "a calculated one from the Open Quantum Materials Database", "space_group": "Imm2", "cell": {"a": 3.855, "b": 10.542, "c": 7.769}, "sites": [["Rb", "4d", 0, 0.1948, 0], ["Pt", "2a", 0, 0, 0.4532], ["Te", "2b", 0, 0.5, 0.184], ["S", "2b", 0, 0.5, 0.761]]}}, "values": {"formation_energy_eV_per_atom": -0.981, "energy_above_hull_meV_per_atom": 42, "cohesive_energy_eV_per_atom": 3.65, "band_gap_eV": 1.26, "gap_is_direct": false, "least_direct_gap_eV": 1.86, "density_g_per_cm3": 5.8, "volume_Å3_per_atom": 30.09, "magnetic_order": "none", "formation_energy_with_spin_orbit_eV_per_atom": -0.964, "band_gap_with_spin_orbit_eV": 1.15, "least_direct_gap_with_spin_orbit_eV": 1.65, "dimensions_of_bonding": 3, "is_polar": true, "nearest_neighbours_Å": {"Pt–S": 2.42, "Pt–Te": 2.61, "Rb–S": 3.38}, "neighbours": {"Rb": "3 S (2 at 3.38 and 1 at 3.68 Å) and 3 Te (1 at 3.47 and 2 at 3.67 Å)", "Pt": "2 S at 2.42 Å and 2 Te at 2.61 Å [PtS₂Te₂ square, angles 81 to 104°]", "Te": "2 Pt at 2.61 Å (93° apart) and 6 Rb (2 at 3.47 and 4 at 3.67 Å)", "S": "2 Pt at 2.42 Å (104° apart) and 6 Rb (4 at 3.38 and 2 at 3.68 Å)"}, "shortest_distances_of_other_pairs_Å": {"Rb–Pt": 3.71, "Rb–Rb": 3.8, "Pt–Pt": 3.8}, "lowest_mixture_of_other_formulas": [{"formula": "Rb2PtS2", "space_group": "Immm", "share_of_atoms": 0.5, "formation_energy_eV_per_atom": -1.105, "structure_is_from": "the Materials Project"}, {"formula": "Rb2PtTe2", "space_group": "Immm", "share_of_atoms": 0.5, "formation_energy_eV_per_atom": -0.942, "structure_is_from": "the Materials Project"}], "energy_above_that_mixture_meV_per_atom": 42}, "notes_on_the_results": {"notes": ["Through its 2 Te and 2 S, Pt shares edges with 2 Pt. That count leaves out Rb.", "No moments survive from a start with parallel spins.", "The band gap is indirect, from a point near k = (0.48, 0, 0) to a point near k = (0.26, 0.04, 0.52). The least direct gap lies at a point near k = (0.23, 0.04, 0.48). Here k is in the reciprocal axes of the conventional cell."], "on_the_method": {"known_error": "On compounds with a large volume per atom in our tests, it missed measured formation enthalpies by 0.06 eV per atom and volumes by 1.7% on average. Its competing phases and elements may have used any of our builds. Put on one zero, their energies agreed within 0.13 meV per atom in nine of ten, but about one magnetic run in fifty ended in another state."}}, "run_times": {"relaxation_and_ground_state": ["The learned potential PET-MAD, first guess at the structure, which DFT may not use (5 atoms): 11 s on 4 vCPUs (Intel Xeon).", "Our DFT code, r²SCAN+rVV10 single point, 3 runs (5 atoms): from 7 s (45 k-points) to 22 s (288 k-points) on 4 vCPUs (Intel Xeon), summing to 43 s.", "Our DFT code, r²SCAN+rVV10 relaxation (5 atoms, 72 k-points, 5 steps): 20 s on 4 vCPUs (Intel Xeon).", "Our DFT code, r²SCAN+rVV10 single point with band energies, 4 runs (5 atoms, 72 k-points): from 7 s (bands at 15 k-points) to 16 s (bands at 78 k-points) on 4 vCPUs (Intel Xeon), summing to 51 s.", "Our DFT code, r²SCAN+rVV10+SOC single point with band energies (5 atoms, 45 k-points, bands at 12 k-points): 15 s on 4 vCPUs (Intel Xeon).", "Our DFT code, r²SCAN+rVV10+SOC single point with band energies (5 atoms, 45 k-points, with a search for the band edges over many further k-points): 7 s on 16 vCPUs (Intel Xeon).", "Together these used 11 vCPU-minutes."]}}